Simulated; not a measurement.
{"formula": "C9H13N5O3", "space_group": "P-1", "property": "spin–orbit splittings at the band edges", "method": {"name": "r²SCAN with spin–orbit coupling", "program": "dft", "known_error": "In our tests on 11 semiconductors with no atom heavier than tellurium, r²SCAN's split-off energies were typically 5% under the measured ones (in Carrier and Wei, arXiv:cond-mat/0403409), while its gaps are usually too narrow, and its spin splittings have had only one test against measurement (Sakano et al., arXiv:1205.3005)."}, "notes": ["The bands, and so the gap, were made self-consistent with spin–orbit coupling, with no atom moved.", "The crystal has an inversion, which with time reversal keeps every level twofold, so no band's spins are split.", "Coordinates of k are in the reciprocal axes of the conventional cell.", "The remaining notes are on the crystal's structure and ground state.", "In a crystal of molecules, the gap in r²SCAN+rVV10 was typically 35 to 45% narrower than by G₀W₀ in our tests."], "structure": {"cell": {"a": 7.31, "b": 8.296, "c": 8.886, "alpha": 89.92, "beta": 92.26, "gamma": 109.05}, "sites": [["C", "2i", 0.0868, 0.3304, 0.0219], ["C", "2i", 0.1047, 0.3597, 0.7572], ["C", "2i", 0.134, 0.3653, 0.2585], ["C", "2i", 0.1571, 0.8771, 0.1408], ["C", "2i", 0.2388, 0.4803, 0.045], ["C", "2i", 0.2465, 0.0029, 0.5428], ["C", "2i", 0.3335, 0.5836, 0.9256], ["C", "2i", 0.3411, 0.6011, 0.6492], ["C", "2i", 0.3618, 0.1172, 0.6671], ["H", "2i", 0.121, 0.3496, 0.3791], ["H", "2i", 0.1218, 0.9948, 0.129], ["H", "2i", 0.1069, 0.9199, 0.5779], ["H", "2i", 0.2175, 0.8715, 0.2534], ["H", "2i", 0.2047, 0.9605, 0.8257], ["H", "2i", 0.2257, 0.0809, 0.4492], ["H", "2i", 0.2281, 0.6287, 0.5808], ["H", "2i", 0.2615, 0.8723, 0.0582], ["H", "2i", 0.3276, 0.9225, 0.5032], ["H", "2i", 0.3659, 0.6038, 0.2574], ["H", "2i", 0.3934, 0.1426, 0.8957], ["H", "2i", 0.4023, 0.5224, 0.5831], ["H", "2i", 0.453, 0.7184, 0.6845], ["O", "2i", 0.0498, 0.3103, 0.6282], ["O", "2i", 0.4652, 0.722, 0.9375], ["O", "2i", 0.502, 0.7521, 0.3637], ["N", "2i", 0.0204, 0.2577, 0.1543], ["N", "2i", 0.0156, 0.2721, 0.881], ["N", "2i", 0.266, 0.4998, 0.1984], ["N", "2i", 0.2595, 0.5099, 0.7845], ["N", "2i", 0.3148, 0.0709, 0.8076]], "relaxed_in": "r²SCAN+rVV10", "starting_structure": "a measured one from the Crystallography Open Database"}, "values": {"r²SCAN_gap_without_the_coupling_eV": 3.41, "r²SCAN_gap_with_the_coupling_eV": 3.41, "valence_top_at": "zone-boundary point k = (0.5, 0, 0)", "conduction_bottom_at": "zone-boundary point k = (0.5, −0.5, 0)", "valence_spin_splitting_meV": 0, "valence_spin_splitting_coefficient_α_eV_Å": 0, "conduction_spin_splitting_meV": 0, "conduction_spin_splitting_coefficient_α_eV_Å": 0}, "ground_state": {"method": "r²SCAN+rVV10", "program": "dft", "energy_above_hull_meV_per_atom": 132, "magnetic_order": "none"}, "notes_on_the_results": {"notes": ["Without the coupling, neither edge is a threefold level that lies clear of the other bands, so no split-off energy is given.", "The remaining notes are on the crystal's structure and ground state.", "Its volume ends 5% smaller than in the measured structure from which it began. The calculation leaves out thermal and zero-point expansion."]}, "run_times": {"this_property": ["r²SCAN single point, 2 runs (60 atoms): 10 s (24 k-points) and 14 s (72 k-points) on 16 vCPUs (AMD EPYC).", "r²SCAN single point with band energies, 2 runs (60 atoms, 24 k-points): 17 s (bands at 59 k-points) and 18 s (bands at 107 k-points) on 16 vCPUs (AMD EPYC).", "r²SCAN+SOC single point with band energies (60 atoms, 24 k-points, with a search for the band edges over many further k-points): 60 s on 16 vCPUs (Intel Xeon).", "Together these used 32 vCPU-minutes."]}}